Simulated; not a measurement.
{"formula": "Mn3OF8", "space_group": "Cc", "property": "a calculation that gave no result", "of": {"calculation": "a switching path"}, "method": {"name": "a switching path, for the crystal as relaxed in r²SCAN+U (U = 1.7 eV on Mn)", "program": "The DFT code for the ground state"}, "notes": ["The remaining notes are on the crystal's structure and ground state.", "In our tests on five chlorides and bromides, the gap in r²SCAN with a U was up to 1.5 eV too narrow. We have tested no fluoride, whose gap may be several eV too narrow.", "r²SCAN+U can choose the wrong magnetic order, or give one to a crystal that really has none."], "structure": {"cell": {"a": 8.558, "b": 4.969, "c": 13.345, "beta": 91.76}, "sites": [["Mn", "4a", 0, 0.0183, 0], ["Mn", "4a", 0.1625, 0.4559, 0.1554], ["Mn", "4a", 0.3282, 0.0352, 0.827], ["O", "4a", 0.1532, 0.1726, 0.0783], ["F", "4a", 0.0075, 0.3492, 0.2366], ["F", "4a", 0.0251, 0.3459, 0.5813], ["F", "4a", 0.1537, 0.0985, 0.4113], ["F", "4a", 0.1885, 0.2239, 0.7453], ["F", "4a", 0.3087, 0.2863, 0.2416], ["F", "4a", 0.329, 0.3908, 0.5849], ["F", "4a", 0.3515, 0.3452, 0.9121], ["F", "4a", 0.4646, 0.1476, 0.4077]], "relaxed_in": "r²SCAN+U (U = 1.7 eV on Mn)", "starting_structure": "a calculated one from the Materials Project"}, "ground_state": {"method": "r²SCAN+U", "program": "dft", "energy_above_hull_meV_per_atom": 53, "magnetic_order": "ferromagnetic"}, "notes_on_the_results": {"notes": ["The polarisation would be the change from a reference, a non-polar structure halfway to the reversed crystal, and each one that DFT was given couldn't be relaxed, or changed too far as it relaxed."]}, "run_times": {"this_calculation": ["r²SCAN+U relaxation, 6 runs (24 atoms, spin-polarised): from 17 s (63 k-points, 2 steps) to 3.2 min (72 k-points, 30 steps) on 16 vCPUs (AMD EPYC), summing to 7.2 min."]}}